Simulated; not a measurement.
{"formula": "Zr8Co3Au", "space_group": "C222", "property": "magnetic moments under pressure", "method": {"name": "r²SCAN, from cells of slightly less and more volume with the shape and atoms relaxed, at 0 K", "program": "dft", "known_error": "In our tests of r²SCAN on three strongly magnetic metals, the net moment's fall with pressure was within 12% of the measured one in two of them, but three times too small in YFe₂, and in 29 crystals whose d ln m/d ln V was 1 or more, another meta-GGA found no magnetic order in half, and typically differed by a factor of two in the rest."}, "notes": ["The values leave out spin–orbit coupling.", "The remaining notes are on the crystal's structure and ground state.", "r²SCAN puts the magnetic metals Cr, Fe and Co too low in energy beside many of their compounds, so one that has been made can seem unstable, most of all where that element is among its competing phases.", "r²SCAN can give a metal moments that are too large, or that the real one lacks, and can choose the wrong order."], "caution": "Some of these results are doubtful; see the notes after them.", "values": {"log_moment_slope_with_log_volume": 12.8, "hydrostatic_bulk_modulus_GPa": 96.0}, "structure": {"cell": {"a": 5.492, "b": 9.151, "c": 9.171}, "sites": [["Zr", "4k", 0.25, 0.25, 0.591], ["Zr", "4k", 0.25, 0.25, 0.9214], ["Zr", "8l", 0.2445, 0.4188, 0.2353], ["Co", "2a", 0, 0, 0], ["Co", "2b", 0, 0.5, 0], ["Co", "2c", 0.5, 0, 0.5], ["Au", "2d", 0, 0, 0.5]], "relaxed_in": "r²SCAN", "starting_structure": "a calculated one, made by putting other elements into a structure from the Materials Project or the Crystallography Open Database and relaxing it with the learned potential PET-OMat"}, "ground_state": {"method": "r²SCAN", "program": "dft", "energy_above_hull_meV_per_atom": 74, "magnetic_order": "ferrimagnetic", "kind_of_order_is_decided_in_this_method": false}, "notes_on_the_results": {"notes": ["With 2% less and more volume (steps of 0.02 in ln V), and the shape and atoms relaxed, in the same magnetic order, the pressure changes by +2.10 and −1.74 GPa, which is a bulk modulus of 96.0 GPa. Each 1% of volume changes a by 0.56%, b by 0.18% and c by 0.26%.", "The integral of the spin density's size, which is 0.33 μB per atom, changes by −23.82% when squeezed and by +27.33% when stretched, so d ln m/d ln V is 12.79. The net moment changes by +0.082 and −0.296 μB per formula unit.", "Its elastic constants didn't settle whether the structure is mechanically stable, and these results are for it with its symmetry kept.", "The remaining notes are on the crystal's structure and ground state.", "The magnetic order is undecided, since the lowest states are too close to rank with confidence."]}, "run_times": {"this_property": ["r²SCAN relaxation in a fixed cell, 8 runs (12 atoms, 384 k-points, spin-polarised): from 54 s (2 steps) to 6.1 min (5 steps) on 16 vCPUs, summing to 19 min."]}}